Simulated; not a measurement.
{"formula": "Mg2Co5InB2", "space_group": "P4/mbm", "property": "Bader charges", "method": {"name": "r²SCAN, with Bader's analysis of the density", "program": "our DFT code", "known_error": "In our tests on over 100 crystals, our DFT code's and VASP's mean charges of an element differed by 0.01 e in the median, and by about 0.3 e at most, in perchlorates, where our DFT code's match a calculation with all the electrons."}, "notes": ["Sites are numbered by element in the order of the structure's list, and are given only where an element's atoms differ by 0.05 e or more.", "A Bader charge is not an oxidation state: in a salt it's usually smaller, and in an alloy it also counts how the atoms share the space.", "Our own script averages the atoms' charges, and gives any maximum of the density on a bond between two like atoms of a non-metal or metalloid to those atoms.", "Electrons between the atoms, as in an electride, count as an atom's unless the density has a maximum there.", "The remaining notes are on the crystal's structure and ground state.", "r²SCAN puts the magnetic metals Cr, Fe and Co too low in energy beside many of their compounds, so one that has been made can seem unstable, most of all where that element is among its competing phases.", "r²SCAN can give a metal moments that are too large, or that the real one lacks, and can choose the wrong order."], "caution": "The crystal's structure or ground state is in some doubt; see the notes after the results.", "values": {"mean_charges_e": {"Mg": 1.62, "Co": -0.45, "In": 0.0, "B": -0.5}, "charges_of_unlike_sites_e": {"Co1": -0.32, "Co2": -0.48}, "mean_basin_volumes_Å3": {"Mg": 5.2, "Co": 14.0, "In": 17.1, "B": 8.7}}, "structure": {"cell": {"a": 8.933, "c": 2.884}, "sites": [["Mg", "4g", 0.1775, 0.6775, 0], ["Co", "2c", 0, 0.5, 0.5], ["Co", "8j", 0.0693, 0.2327, 0.5], ["In", "2a", 0, 0, 0], ["B", "4g", 0.3805, 0.8805, 0]], "relaxed_in": "r²SCAN", "starting_structure": "a calculated one from the Alexandria database"}, "ground_state": {"method": "r²SCAN", "program": "our DFT code", "energy_above_hull_meV_per_atom": 76, "magnetic_order": "antiferromagnetic", "kind_of_order_is_decided_in_this_method": false}, "notes_on_the_results": {"notes": ["The remaining notes are on the crystal's structure and ground state.", "The magnetic order is undecided, since the lowest states are too close to rank with confidence."]}, "run_times": {"this_property": ["Our DFT code, r²SCAN single point with Bader charges (20 atoms, 384 k-points, spin-polarised): 98 s on 16 vCPUs (AMD EPYC)."]}}